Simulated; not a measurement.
{"formula": "PuPtH6", "space_group": "R-3m", "property": "relaxed structure and formation energy", "method": {"name": "r²SCAN", "program": "dft", "known_error": "On compounds of Pa to Cm in our tests, with or without rVV10, it missed over 50 measured formation enthalpies by 0.07 to 0.08 eV per atom and 147 volumes by 2.2% on average."}, "notes": ["A learned potential took the relaxation's first steps, and DFT finished it. No distortion of lower symmetry was looked for, except any that an order of spins or orbitals brings, so the crystal may be unstable against one.", "The values with spin–orbit coupling rest on a further run, with no atom moved and the spins started along c. All the others leave it out. With Pa to Cm we haven't tested the coupling's effect on the formation energy against measurement, and it can differ much between functionals and between programs.", "The hull is built from a list of measured and predicted phases of these elements, in the same method. Most of those were relaxed by a learned potential and then loosely by DFT, which in a few left the potential's cell as it was.", "In our tests the cohesive energies of 22 transition metals missed by 0.4 eV per atom on average, and a compound carries its elements' errors in proportion.", "In our tests the cohesive energies of Th to Cm missed by up to 1 eV per atom.", "The density takes Pu's mass number as 244.", "The states at the Fermi level are averaged over about 0.1 eV.", "The formation energy leaves out zero-point energy, which matters with so much hydrogen.", "Our list of phases has no other structure of this formula, so none was compared.", "A partly filled 5f shell has several states in r²SCAN, and a calculation can end in one that is up to 0.1 eV per atom above the lowest, with another gap and another ranking of the magnetic orders. In our tests, r²SCAN's volumes for metals with moments on plutonium ran from 6% too small to 10% too large.", "The moments on plutonium are the spins alone, without the orbital moment, which opposes the spin and is usually as large or larger. The real moments on plutonium, and their order, may be quite different, and in many such metals they vanish. With five 5f electrons plutonium's real moment is about 1 μB at most, and with six it is zero, so a larger spin here doesn't mean a larger real moment.", "Plutonium has no stable isotope, so this crystal is radioactive.", "r²SCAN can give a metal moments that are too large, or that the real one lacks, and can choose the wrong order."], "caution": "Some of these results are doubtful; see the notes after them.", "values": {"formation_energy_eV_per_atom": -0.375, "energy_above_hull_meV_per_atom": 0, "cohesive_energy_eV_per_atom": 3.24, "band_gap_eV": 0.0, "states_at_fermi_level_per_eV_per_atom": 0.24, "unenhanced_sommerfeld_coefficient_mJ_per_K2_per_mol_of_atoms": 0.56, "density_g_per_cm3": 9.85, "volume_Å3_per_atom": 9.38, "magnetic_order": "antiferromagnetic", "kind_of_order_is_decided_in_this_method": true, "net_moment_μB_per_formula_unit": 0.0, "formation_energy_with_spin_orbit_eV_per_atom": -0.346, "band_gap_with_spin_orbit_eV": 0.0, "states_at_fermi_level_with_spin_orbit_per_eV_per_atom": null, "dimensions_of_bonding": 3, "is_polar": false, "nearest_neighbours_Å": {"Pt–H": 1.65, "Pu–H": 2.56}, "neighbours": {"Pu": "12 H at 2.56 Å", "Pt": "6 H at 1.65 Å [PtH₆ octahedron]", "H": "1 Pt at 1.65 Å and 2 Pu at 2.56 Å"}, "shortest_distances_of_other_pairs_Å": {"Pu–Pt": 3.35}, "lowest_mixture_of_other_formulas": [{"formula": "H2", "share_of_atoms": 0.5}, {"formula": "PuH3", "space_group": "P6_3/mmc", "share_of_atoms": 0.333, "formation_energy_eV_per_atom": -0.592, "structure_is_from": "the Materials Project"}, {"formula": "PuPt3", "space_group": "Pm-3m", "share_of_atoms": 0.167, "formation_energy_eV_per_atom": -0.874, "structure_is_from": "the Materials Project"}], "energy_above_that_mixture_meV_per_atom": -32}, "structure": {"cell": {"a": 4.612, "c": 12.225}, "sites": [["Pu", "3a", 0, 0, 0], ["Pt", "3b", 0, 0, 0.5], ["H", "18h", 0.1621, 0.8379, 0.2428]], "relaxed_in": "r²SCAN", "before_relaxation": {"source": "a calculated one from the Alexandria database", "left_out_as_compressed": true, "compared_with": "the relaxed cell, which is over 3% larger"}}, "notes_on_the_results": {"notes": ["Through its 12 H, Pu shares edges with 6 Pu and 6 Pt. Through its 6 H, Pt shares edges with 6 Pu.", "The formation energy is relative to distorted δ-Pu (not its usual form, antiferromagnetic in r²SCAN, unlike the real metal), fcc Pt and H₂ molecules.", "It has no gap, as the valence and conduction bands overlap, by at least 0.27 eV. DFT can miss strong correlation in the 5f bands of plutonium, so the real states at the Fermi level may be quite different.", "With spin–orbit coupling it has no gap, as the valence and conduction bands overlap by at least 0.12 eV. Without it there is none, as they overlap by at least 0.27 eV. The two overlaps come from different k-points, so a change in them needn't all be the coupling's.", "No value is given for the states at the Fermi level with spin–orbit coupling, since the states vary too steeply with energy there for an average to describe them."]}, "run_times": {"relaxation_and_ground_state": ["The learned potential PET-OMat, first guess at the structure, which DFT may not use (8 atoms): 7 s on 4 vCPUs (AMD EPYC).", "r²SCAN single point, 4 runs (spin-polarised): from 12 s (8 atoms, 5×5×5 k-mesh) to 27 s (16 atoms, 256 k-points, light settings) on 4 vCPUs (Intel Xeon), summing to 70 s.", "r²SCAN single point, 7 runs (spin-polarised): from 14 s (16 atoms, 216 k-points, light settings) to 51 s (16 atoms, 800 k-points) on 16 vCPUs (Intel Xeon), summing to 3.4 min.", "r²SCAN relaxation, 2 runs (spin-polarised): 55 s (8 atoms, 675 k-points, 8 steps) and 1.8 min (16 atoms, 280 k-points, 4 steps) on 16 vCPUs (Intel Xeon).", "r²SCAN single point with band energies, 3 runs (16 atoms, 800 k-points, spin-polarised): from 76 s (bands at 415 k-points) to 93 s (bands at 21 k-points) on 16 vCPUs (Intel Xeon), summing to 4.1 min.", "r²SCAN single point with density of states (16 atoms, 144 k-points, 1,152-point k-mesh for the density of states, spin-polarised): 36 s on 16 vCPUs (Intel Xeon).", "r²SCAN+SOC single point with density of states (16 atoms, 144 k-points, 1,152-point k-mesh for the density of states): 5.5 min on 16 vCPUs (Intel Xeon).", "r²SCAN+SOC single point with band energies (16 atoms, 144 k-points, bands at 15 k-points): 3.1 min on 16 vCPUs (Intel Xeon).", "Together these used 5.3 vCPU-hours."]}}